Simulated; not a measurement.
{"formula": "Tl3USb3S8", "space_group": "R-3m", "property": "vacancy", "of": {"defect": "Sb vacancy", "charge": 0}, "method": {"name": "r²SCAN+rVV10 supercell, relaxed in a fixed cell", "program": "dft", "known_error": "In 25 pure metals the vacancy's energy was 0.3 eV from the measured one on average and up to 1.1 eV off, and five vacancies other than O's in compounds with a gap were 0.2 to 1.1 eV too low; no alloy or metallic compound was checked, and of magnetic compounds only two oxides, whose O vacancies were 0.3 and 0.9 eV too high."}, "notes": ["Only the neutral defect was calculated, though in a crystal with a gap a charged one may cost less.", "The values leave out spin–orbit coupling.", "The remaining notes are on the crystal's structure and ground state.", "A partly filled 5f shell has several states in r²SCAN, and a calculation can end in one that is up to 0.1 eV per atom above the lowest, with another gap and another ranking of the magnetic orders.", "The ground state's moments on uranium are the spins alone, without the orbital moments that spin–orbit coupling brings. The real moments on uranium, and their order, may be quite different, or they may vanish.", "r²SCAN puts the filled 5f levels of uranium too high and the empty ones too low, so the real gap may be much wider than r²SCAN's.", "The ground state's band edges weren't searched for again with spin–orbit coupling, so its gap with that may be too wide. The ground state's two gaps alone don't show whether spin–orbit coupling has inverted the bands.", "With spin–orbit coupling a gap in r²SCAN+rVV10 is usually too narrow, unless the bands are inverted, so it needn't be nearer the real one than the gap without.", "r²SCAN+rVV10 can choose the wrong magnetic order, or give one to a crystal that really has none."], "caution": "Some of these results are doubtful; see the notes after them.", "structure": {"cell": {"a": 7.999, "c": 22.064}, "sites": [["Tl", "9d", 0.5, 0, 0.5], ["U", "3a", 0, 0, 0], ["Sb", "9e", 0.5, 0, 0], ["S", "6c", 0, 0, 0.2643], ["S", "18h", 0.1647, 0.8353, 0.067]], "relaxed_in": "r²SCAN+rVV10", "starting_structure": "a calculated one from the Alexandria database"}, "values": {"formation_energy_with_its_atom_put_in_its_element_eV": null, "element_as": null, "change_of_net_moment_muB": null}, "ground_state": {"method": "r²SCAN+rVV10", "program": "dft", "energy_above_hull_meV_per_atom": 52, "magnetic_order": "antiferromagnetic"}, "notes_on_the_results": {"notes": ["Those differ slightly, which adds to the error of any difference between the runs, and can by itself fail a check.", "Its energy isn't settled. The crystal itself has a lower form, into which the defect lets it relax. With the atom put back, the supercell of 90 atoms relaxes to 4 meV per atom under the crystal, or 0.35 eV in all. There Sb has moved furthest, by 0.25 Å, and to within 0.1 Å the space group is C2. It changes the moments of atoms over 5.9 Å away by up to 0.7 μB, so the supercell has left the crystal's magnetic state. In a supercell of 90 atoms that repeats every 13.9 Å, the calculation gave 0.07 eV for the vacancy on Sb, against rhombohedral Sb (space group R-3m). The vacancy is set against the supercell relaxed without it, which lies 0.35 eV under the undistorted crystal. The cell's net moment changed by 1.00 μB. A lone vacancy's energy in this crystal may be very different, so nothing here counts as a value. A learned potential (PET-OMat) gave DFT its first guess. 13 further starting structures for DFT had a new bond between two of the vacancy's anions, or one anion moved into the empty site. One of the first kind gave the lowest form, though those anions moved apart again. Its lead over the other forms may include the crystal's own gain.", "The remaining notes are on the crystal's structure and ground state.", "In its magnetic order, a distortion strains the crystal by up to 0.4%, which is averaged out in the structure that is given."]}, "run_times": {"this_property": ["The learned potential PET-OMat, relaxations of a supercell with a vacancy (89 atoms, 2 defect positions): 47 s on 16 vCPUs (AMD EPYC).", "r²SCAN+rVV10 relaxation in a fixed cell, 16 runs (5 k-points, spin-polarised): from 5.2 min (89 atoms, 9 steps) to 42 min (89 atoms, 23 steps) on 16 vCPUs, summing to 5.0 h.", "r²SCAN+rVV10 single point (30 atoms, 81 k-points, spin-polarised): 18 min on 16 vCPUs (Intel Xeon).", "r²SCAN+rVV10 single point (89 atoms, 5 k-points, spin-polarised): 23 min on 32 vCPUs (Intel Xeon).", "r²SCAN+rVV10 single point, 5 runs (spin-polarised): from 22 s (30 atoms, 15 k-points) to 32 min (89 atoms, 3×3×3 k-mesh) on 16 vCPUs (Intel Xeon), summing to 92 min.", "r²SCAN+rVV10 single point (89 atoms, 3×3×3 k-mesh, spin-polarised): 16 min on 32 vCPUs (Intel Xeon).", "Together these used 130 vCPU-hours.", "Its runs, timed or not, include those on the perfect crystal, but not any shared ones behind its element's energy."]}}